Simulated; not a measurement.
{"formula": "SrAg4Ga2", "space_group": "Cmmm", "property": "optical response and colour of a metal", "method": {"name": "r²SCAN", "program": "dft", "known_error": "In our tests on 21 metals, its reflectance near 633 nm missed the measured one by 4 percentage points in the median, but by 19 to 28 in copper, TiN and AuAl₂, and in an earlier test by 38 in VN."}, "notes": ["The spectrum is that of independent particles, without local fields or spin–orbit coupling. The free electrons' damping isn't calculated, but taken as 0.1 eV. The transitions between bands are smeared by 0.1 eV, and their lifetimes, which would smooth peaks and dips, are left out.", "A reflectance is a flat surface's at normal incidence, and the colour is that of its mirror reflection in daylight. They and ε are means over polarisations. The film is free-standing and has that mean ε, and the sunlight is AM1.5G. The sphere is far smaller than the wavelength, and a value for a range is a mean over photon energy.", "r²SCAN puts the filled d bands of Ag too high, so any transitions from them begin too low, in a true metal by some tenths of an eV.", "The lowest plasmon is taken as the first energy at which ε₁ rises through zero with an ε₂ under 2, or under 5 if that zero is sharp. The strongest peak of energy loss can lie far higher."], "structure": {"cell": {"a": 4.563, "b": 13.783, "c": 4.575}, "sites": [["Sr", "2a", 0, 0, 0], ["Ag", "4i", 0, 0.314, 0], ["Ag", "4j", 0, 0.187, 0.5], ["Ga", "4j", 0, 0.4074, 0.5]], "relaxed_in": "r²SCAN", "starting_structure": "a calculated one from the Alexandria database"}, "values": {"unscreened_plasma_energy_of_free_electrons_eV": 5.79, "least_unscreened_plasma_energy_over_polarisations_eV": 5.6, "polarisation_of_plasmon_and_onset": "none, as they are those of the mean ε", "lowest_plasmon_eV": 8.0, "interband_onset_eV": null, "reflectance_percent": {"450 nm": 62, "550 nm": 63, "633 nm": 66, "650 nm": 67}, "permittivity_at_633_nm": {"ε1": -11, "ε2": 12}, "interband_ε2": {"0.5 eV": 35, "0.75 eV": 38, "1 eV": 35, "1.25 eV": 21, "1.5 eV": 19, "2 eV": 11, "3 eV": 5.9, "5 eV": 4.8}, "plasmonic_quality_−ε1/ε2_at_633_nm": 0.88, "colour_CIELAB": {"L*": 84, "a*": 0, "b*": 1, "C*": 1}, "sunlight_absorbed_by_an_opaque_piece_percent": 31, "daylight_through_a_10_nm_film_percent": 34, "width_of_hyperbolic_range_eV": 0.0, "absorption_of_a_small_sphere_in_water_um2_per_um3": {"400 to 700 nm": 25, "700 to 1350 nm": 5.3}, "mean_interband_ε2_from_800_to_2500_nm": 29}, "ground_state": {"method": "r²SCAN", "program": "dft", "energy_above_hull_meV_per_atom": 20, "magnetic_order": "none"}, "notes_on_the_results": {"notes": ["The free electrons' plasma energy is 5.79 eV (5.7 along a, 5.6 along b and 6.1 along c). With the transitions between bands, the lowest plasmon lies at 8.00 eV, where the mean ε₁ rises through zero and ε₂, with the free electrons' part, is 1.7. By axis, the lowest plasmons are: none under 8 eV (a zero at 1.41 eV is too damped) along a, 7.67 eV along b and 3.66 eV (a zero at 2.18 eV is too damped) along c.", "Up to 8 eV, the mean ε₂ of the transitions between bands has a local peak of 6.0 at 4.0 eV. It is already over 1 at 0.3 eV, the lowest energy that is looked at, so no onset is given. A clear window, in which it stays under 1 just above the plasmon, is looked for only where the plasmon lies under 5 eV.", "At 633 nm, by axis, ε is −8.8 + 16i along a, −20 + 9.1i along b and −3.0 + 11i along c. Depending on the polarisation, it reflects 63% along a, 84% along b and 50% along c, a contrast of 33 points by the unrounded values.", "Between 0.5 and 5 eV, a small sphere of it in water absorbs with its most prominent peak at 3.29 eV, where its cross-section for each volume is 74 μm² per μm³ and ε is −3.2 + 4.1i for the polarisation that absorbs most. By 5 eV that cross-section has risen further, to 92. The sphere's plasmon needs ε₁ near −3.5 and a small ε₂.", "From 3.63 eV to 4.02 eV, ε₁ is negative for one polarisation and positive for another, and that is the widest of several such stretches. But to count as hyperbolic it has to be larger in size than ε₂ in both, and no such range is 0.05 eV wide. Within that stretch it comes nearest at 3.80 eV, where ε is 0.93 + 6.6i along a, −4.5 + 4.4i along b and 1.1 + 5.7i along c."]}, "run_times": {"this_property": ["r²SCAN single point with independent-particle optics (7 atoms, 400 k-points, 100-point k-mesh for the optics, 106 bands, k·p interpolation between the k-points): 55 s on 4 vCPUs (AMD EPYC)."]}}